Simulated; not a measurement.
{"formula": "FePO4", "space_group": "P-1", "property": "refractive index and optical absorption", "method": {"name": "r²SCAN+U by independent particles, moved to HSE06's gap, without excitons, local fields, phonons or spin–orbit coupling", "program": "dft", "known_error": "We have no test on magnets, and in our tests on 54 other crystals with direct gaps over 1.2 eV, it missed the refractive index measured below the gap by 3% on average."}, "notes": ["In a magnet one shift for all transitions is crude, and those within an ion's own shell, which colour many such crystals, are missing.", "The onsets share the error of HSE06's gap. In our tests on 44 magnetic insulators of 3d metals, HSE06 missed the measured gap, mostly an edge of absorption, by 0.7 eV on average, and was usually too wide.", "The remaining notes are on the crystal's structure and ground state.", "In our tests on oxides, the gap in r²SCAN with a U missed measured ones by 0.5 eV on average, and was about as often too wide as too narrow.", "r²SCAN+U can choose the wrong magnetic order, or give one to a crystal that really has none."], "values": {"refractive_index_at_long_wavelengths": 1.75, "electronic_permittivity": 3.07, "refractive_index_at_589_nm": 1.8, "refractive_index_at_589_nm_by_polarisation": {"at 25° from b": 1.77, "at 39° from c": 1.81, "at 35° from a": 1.81}, "birefringence_at_long_wavelengths": 0.033, "birefringence_at_589_nm": 0.038, "abbe_number": 21, "onset_of_direct_absorption_at_1_per_μm_eV": 4.16, "onset_above_band_gap_eV": 0.06, "onset_of_direct_absorption_at_10_per_μm_eV": 4.28, "direct_absorption_at_589_nm_per_μm": 0, "efficiency_of_an_ideal_solar_cell_0.5_μm_thick_by_direct_absorption_percent": 0.0}, "measured": ["Measured on FePO4 (phase not stated): refractive index 1.75 (at 589 nm, middle principal value).", "Measured on FePO4 (heterosite, Pnma): refractive index 1.91 (at 589 nm, greatest principal value, natural mineral, may contain Mn)."], "structure": {"cell": {"a": 5.271, "b": 5.309, "c": 6.329, "alpha": 73.98, "beta": 86.1, "gamma": 66.71}, "sites": [["Fe", "2i", 0.1967, 0.252, 0.2074], ["P", "2i", 0.1732, 0.1265, 0.7316], ["O", "2i", 0.0736, 0.9534, 0.276], ["O", "2i", 0.0894, 0.352, 0.8683], ["O", "2i", 0.2457, 0.2597, 0.5031], ["O", "2i", 0.4222, 0.8663, 0.8543]], "relaxed_in": "r²SCAN+U (U = 2.5 eV on Fe)", "starting_structure": "a calculated one from the Alexandria database"}, "ground_state": {"method": "r²SCAN+U", "program": "dft", "energy_above_hull_meV_per_atom": 0, "magnetic_order": "antiferromagnetic"}, "notes_on_the_results": {"notes": ["Every transition is moved up by 1.14 eV, which makes the least direct gap 4.15 eV, as in HSE06. The band gap in HSE06 is 4.11 eV, and without phonons nothing is absorbed between the two.", "The transition across r²SCAN+U's least direct gap is forbidden or nearly so: its Kane energy 2|p|²/m is under 0.01 eV. No transition at that point up to 3.0 eV higher has a mean Kane energy of 1 eV.", "The polarisations' onsets lie close together: their spread, from where one reaches 1 per μm to where all do, is 0.05 eV.", "Up to 11 eV, the mean ε₂, smoothed by 0.1 eV, has peaks of 3.5 at 5.1 eV and 1.6 at 6.4 eV."]}, "run_times": {"this_property": ["HSE06 single point with band energies (24 atoms, 24 k-points, bands at 8 k-points, spin-polarised): 38 s on 16 vCPUs (AMD EPYC).", "r²SCAN+U single point with independent-particle optics (24 atoms, 126 k-points, 179 bands, k·p interpolation between the k-points, spin-polarised): 1.8 min on 16 vCPUs (AMD EPYC).", "r²SCAN+U single point with independent-particle optics (24 atoms, 126 k-points, 1 k-point for the optics, 57 empty bands, spin-polarised): 42 s on 16 vCPUs (AMD EPYC).", "Together these used 51 vCPU-minutes."]}}